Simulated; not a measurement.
{"formula": "Sr6Ir(CN2)2N3", "space_group": "P2_12_12", "property": "electric field gradients and quadrupole couplings", "method": {"name": "r²SCAN", "program": "dft", "known_error": "These runs use the DFT code's usual PAW data, as the ground state did."}, "notes": ["The gradients are for atoms at rest. Vzz is the tensor's principal value of largest size. A coupling is the size of eQVzz/h, for the isotope's tabulated quadrupole moment Q (Stone, IAEA, INDC(NDS)-0833, 2021). A site's number counts its element's sites in the structure's order.", "Spin–orbit coupling is left out, which can move the gradients at and beside Ir. In our tests it moved some heavy elements' by next to nothing, and Bi's in Bi₂Se₃ by over half.", "The gradients are those of the magnetic state, whose order, uneven filling of the orbitals or slight distortion can give a site a gradient or an asymmetry that the structure's symmetry forbids. Where it makes a site's atoms differ, the largest is given. An NQR line leaves out the hyperfine field of that order, which would split it.", "The gradient at Ir depends on how its open d shell is filled, which spin–orbit coupling, left out here, can change. In our tests on four salts of Fe with nearly degenerate d orbitals, the splittings were mostly 1.6 to 3 times too large.", "The remaining notes are on the crystal's structure and ground state.", "With spin–orbit coupling a gap in r²SCAN is usually too narrow, so it needn't be nearer the real one than the gap without.", "The magnetic orders were compared without spin–orbit coupling, which is strong on Ir, and can change which is lowest.", "r²SCAN can choose the wrong magnetic order, or give one to a crystal that really has none."], "caution": "Some of these results are doubtful; see the notes after them.", "structure": {"cell": {"a": 9.947, "b": 14.644, "c": 3.866}, "sites": [["Sr", "4c", 0.0698, 0.3898, 0.4423], ["Sr", "4c", 0.0938, 0.836, 0.9918], ["Sr", "4c", 0.2444, 0.5591, 0.9437], ["Ir", "2a", 0, 0, 0.5196], ["C", "4c", 0.2287, 0.2212, 0.6825], ["N", "2b", 0, 0.5, 0.9366], ["N", "4c", 0.1348, 0.2483, 0.8619], ["N", "4c", 0.1691, 0.6948, 0.4689], ["N", "4c", 0.1772, 0.9444, 0.5266]], "relaxed_in": "r²SCAN", "starting_structure": "a guess, made by putting other elements into another crystal's structure, and relaxing or resizing it with learned potentials"}, "values": {"sites": {"Sr1": {"Vzz_1e21_V_per_m2": 4.06, "asymmetry": 0.93, "isotope": "87Sr", "quadrupole_coupling_size_MHz": 29.9, "highest_NQR_line_MHz": 4.61}, "Sr2": {"Vzz_1e21_V_per_m2": 6.37, "asymmetry": 0.46, "isotope": "87Sr", "quadrupole_coupling_size_MHz": 47.0, "highest_NQR_line_MHz": 7.7}, "Sr3": {"Vzz_1e21_V_per_m2": -4.39, "asymmetry": 0.55, "isotope": "87Sr", "quadrupole_coupling_size_MHz": 32.3, "highest_NQR_line_MHz": 5.25}, "Ir": {"Vzz_1e21_V_per_m2": -65.9, "asymmetry": 0.12, "Vzz_axis": "towards a neighbouring N", "isotope": "191Ir", "quadrupole_coupling_size_MHz": 1301, "highest_NQR_line_MHz": 652}, "C": {"Vzz_1e21_V_per_m2": -4.41, "asymmetry": 0.04}, "N1": {"Vzz_1e21_V_per_m2": 0.49, "asymmetry": 0.84, "isotope": "14N", "quadrupole_coupling_size_MHz": 0.242, "highest_NQR_line_MHz": 0.232}, "N2": {"Vzz_1e21_V_per_m2": -0.95, "asymmetry": 0.96, "isotope": "14N", "quadrupole_coupling_size_MHz": 0.471, "highest_NQR_line_MHz": 0.467}, "N3": {"Vzz_1e21_V_per_m2": 0.96, "asymmetry": 0.91, "isotope": "14N", "quadrupole_coupling_size_MHz": 0.475, "highest_NQR_line_MHz": 0.465}, "N4": {"Vzz_1e21_V_per_m2": -2.31, "asymmetry": 0.82, "isotope": "14N", "quadrupole_coupling_size_MHz": 1.14, "highest_NQR_line_MHz": 1.09}}}, "ground_state": {"method": "r²SCAN", "program": "dft", "energy_above_hull_meV_per_atom": 0, "magnetic_order": "antiferromagnetic"}, "notes_on_the_results": {"notes": ["Among the atoms of Ir, Vzz lies along 2 different directions.", "By Löwdin's projections in the DFT code, Ir's d orbitals hold 7.73 electrons, and dxy + dx²−y² − (dxz + dyz)/2 − dz² is +0.96, with z along the axis of Vzz. These counts move charge from anions to cations, so they compare only between sites with like neighbours, and to about 0.03 electron. A positive imbalance makes Vzz more positive, but uneven p orbitals, which aren't counted, often outweigh it.", "The gradient at Ir is less sure than the known error says.", "Where the asymmetry is near 1, Vzz's sign and axis say little.", "The remaining notes are on the crystal's structure and ground state.", "The ground state's band edges weren't searched for again with spin–orbit coupling, so its gap with that may be too wide.", "Without a U, the gap in r²SCAN of a compound with moments on an open d shell can be several times too narrow."]}, "run_times": {"this_property": ["r²SCAN single point with electric field gradients (64 atoms, 36 k-points, spin-polarised): 82 s on 16 vCPUs (Intel Xeon).", "r²SCAN single point (64 atoms, 36 k-points, spin-polarised): 2.2 min on 16 vCPUs (AMD EPYC).", "Together these used 57 vCPU-minutes."]}}